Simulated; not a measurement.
{"formula": "MnPd2Au9", "space_group": "P4/mmm", "property": "electric field gradients and quadrupole couplings", "method": {"name": "r²SCAN", "program": "our DFT code", "known_error": "These runs use our DFT code's usual PAW data, as the ground state did."}, "notes": ["The gradients are for atoms at rest. Vzz is the tensor's principal value of largest size. A coupling is the size of eQVzz/h, for the isotope's tabulated quadrupole moment Q (Stone, IAEA, INDC(NDS)-0833, 2021). A site's number counts its element's sites in the structure's order.", "Spin–orbit coupling is left out, which can move the gradients at and beside Au. In our tests it moved some heavy elements' by next to nothing, and Bi's in Bi₂Se₃ by over half.", "The gradients are those of the magnetic state, whose order, uneven filling of the orbitals or slight distortion can give a site a gradient or an asymmetry that the structure's symmetry forbids. Where it makes a site's atoms differ, the largest is given. An NQR line leaves out the hyperfine field of that order, which would split it.", "The remaining notes are on the crystal's structure and ground state.", "r²SCAN can give a metal moments that are too large, or that the real one lacks, and can choose the wrong order."], "caution": "Some of these results are doubtful; see the notes after them.", "structure": {"cell": {"a": 4.09, "c": 12.11}, "sites": [["Mn", "1a", 0, 0, 0], ["Pd", "2g", 0, 0, 0.3337], ["Au", "1c", 0.5, 0.5, 0], ["Au", "2e", 0, 0.5, 0.5], ["Au", "2h", 0.5, 0.5, 0.3337], ["Au", "4i", 0, 0.5, 0.1659]], "relaxed_in": "r²SCAN", "starting_structure": "a calculated one from the Alexandria database"}, "values": {"sites": {"Mn": {"Vzz_1e21_V_per_m2": -0.56, "asymmetry": 0.0, "isotope": "55Mn", "quadrupole_coupling_size_MHz": 4.5, "highest_NQR_line_MHz": 1.35}, "Pd": {"Vzz_1e21_V_per_m2": 0.22, "asymmetry": 0.0, "isotope": "105Pd", "quadrupole_coupling_size_MHz": 3.48, "highest_NQR_line_MHz": 1.04}, "Au1": {"Vzz_1e21_V_per_m2": -7.34, "asymmetry": 0.0, "Vzz_axis": "along c", "isotope": "197Au", "quadrupole_coupling_size_MHz": 97.1, "highest_NQR_line_MHz": 48.5}, "Au2": {"Vzz_1e21_V_per_m2": 2.73, "asymmetry": 0.25, "Vzz_axis": "at right angles to c", "isotope": "197Au", "quadrupole_coupling_size_MHz": 36.1, "highest_NQR_line_MHz": 18.2}, "Au3": {"Vzz_1e21_V_per_m2": 3.74, "asymmetry": 0.0, "Vzz_axis": "along c", "isotope": "197Au", "quadrupole_coupling_size_MHz": 49.5, "highest_NQR_line_MHz": 24.7}, "Au4": {"Vzz_1e21_V_per_m2": -1.48, "asymmetry": 0.72, "Vzz_axis": "at right angles to c", "isotope": "197Au", "quadrupole_coupling_size_MHz": 19.6, "highest_NQR_line_MHz": 10.6}}}, "ground_state": {"method": "r²SCAN", "program": "our DFT code", "energy_above_hull_meV_per_atom": 24, "magnetic_order": "ferromagnetic"}, "notes_on_the_results": {"notes": ["At Au2, a coarser mesh of k-points changes the gradient by 11%.", "At Au4, a coarser mesh of k-points changes the gradient by 9%.", "By Löwdin's projections in our DFT code, Au1's d orbitals hold 9.74 electrons, and dxy + dx²−y² − (dxz + dyz)/2 − dz² is −0.01, with z along the axis of Vzz; Au2's d orbitals hold 9.76 electrons, and dxy + dx²−y² − (dxz + dyz)/2 − dz² is +0.01, with z along the axis of Vzz; Au3's d orbitals hold 9.76 electrons, and dxy + dx²−y² − (dxz + dyz)/2 − dz² is +0.01, with z along the axis of Vzz. These counts move charge from anions to cations, so they compare only between sites with like neighbours, and to about 0.03 electron. A positive imbalance makes Vzz more positive, but uneven p orbitals, which aren't counted, often outweigh it.", "The gradient at Pd is what is left of large parts that cancel. In our repeats of gradients over 0.3 × 10²¹ V/m² that passed our other checks, our DFT code's and VASP's sizes differed by over a quarter at 3 of 36 sites of Pd.", "The gradient at Au1, Au2, Au3 and Au4 is less sure than the known error says. Those of linear gold(I) were 11 to 38% too small, and those of square-planar gold(III) up to 1.9 mm/s off, most of all where the measured one is near zero.", "At Mn and Pd, a coarser mesh of k-points may change the gradient by up to a quarter, or by 0.04 × 10²¹ V/m² where it is small."]}, "run_times": {"this_property": ["Our DFT code, r²SCAN single point with electric field gradients (12 atoms, 968 k-points, spin-polarised): 66 s on 16 vCPUs (Intel Xeon).", "Our DFT code, r²SCAN single point with electric field gradients on a coarser k-mesh as a check (12 atoms, 432 k-points, spin-polarised): 2.2 min on 4 vCPUs (Intel Xeon).", "Our DFT code, r²SCAN single point (12 atoms, 576 k-points, spin-polarised): 57 s on 16 vCPUs (Intel Xeon).", "Together these used 42 vCPU-minutes."]}}